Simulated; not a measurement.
{"film": "amorphous In–Ga oxide (In:Ga = 3:1)", "defect": "one added H", "method": "Plane-wave PAW DFT in VASP 6.6.1, with the potentials In_d, Ga_d_GW, Zn, O and H, at 450 eV, in a periodic amorphous cell of about 72 metal atoms, made self-consistent at the one k-point (¼, ¼, ¼). Each run begins with a rough one in PBEsol, which in a charged cell gives a BRMIX warning, as it starts from neutral atoms. Every run is a single point at a structure that r²SCAN relaxed in our DFT code, in a cell that a learned potential had quenched. A defect's structure is a minimum from a search about one site. It needn't be the lowest there, nor its charge the stable one. The cell has one defect for about 100 O, and a uniform background cancels any charge. Its O are matched to the perfect film's by the least movement, which also names any vacant site, and a distance from the defect is from the nearest of that site and its H. r²SCAN and LAK are meta-GGAs, and HSE06 is a screened hybrid. A quadrupole coupling, as NMR sees it, is C_Q = eQV_zz/h, where V_zz is the largest principal value in size of the electric field gradient at the nucleus, with the atoms at rest and no spin. η is that tensor's asymmetry, from 0 to 1, and near 1 the sign of C_Q means little. Q is 2.85783 for ²H, −25.58 for ¹⁷O, 772 for ¹¹⁵In, 107 for ⁷¹Ga and 122 for ⁶⁷Zn, in mb (Pyykkö, Mol. Phys. 116, 1328, 2018), the last good to 8%. The cores are frozen, so their polarisation is left out. The atoms described are any H, any hydroxyl's O, the nearest metal to any H on metal and, where electrons are trapped, the nearby metal or pair of metals whose spheres gain most s electrons in r²SCAN. Beside an H, those must also match the metals that hold the electrons in our DFT code. If that leaves no O or no metal, the most changed one is added, which is that within 4 Å whose 1s level the defect moves most, up or down. In, Ga and Zn count as bonded to O within 2.65, 2.35 and 2.5 Å, and to H within 2.45, 2.2 and 2.25, and H to O within 1.3.", "film's_making": "The film is modelled by 8 cubic, periodic and stoichiometric cells of 180 atoms, with no surface and no hydrogen of their own. A learned potential cooled each from a melt, at 10 K/ps from 1,900 to 700 K, at no pressure. r²SCAN relaxed the cells to zero pressure, though a cube keeps a shear stress of about 1 GPa, and aged them: it put a vacancy (neutral, and +2) or a proton at each O, or a hydride beside each metal atom, relaxed, undid that and relaxed again, and kept any form that was over 0.04 eV lower with no O–O or metal–metal bond. A wider search can still find lower ones. A sputtered or ALD film isn't made so, and its structure may differ.", "known_errors": "Against PySCF's r²SCAN with all electrons in 11 small molecules, the gradients at In, Ga and Zn were on average 10 to 12% too small with the usual potentials, and 2 to 4% with semicore ones, which free the next s and p shells. With either they were about 4% too small at O, and 3% too large at H. In four cells of amorphous InGaZnO₄, semicore potentials raised In's by 10%, Ga's by 9% and Zn's by 4%. No value here is corrected for that. In five defects' cells with the usual potentials, a cutoff of 600 eV or four k-points moved an element's in r²SCAN by under 1% on average. No larger cell was tried, and no second code has repeated a film.", "lab_check": "Against seven measured couplings of Zn, Ga and O in crystalline oxides and hydroxides, r²SCAN's median miss was 20%, which misses our bar of 15%, LAK's 20% and HSE06's 18%. r²SCAN's were 20 to 26% too small at three Ga, 43% at the one Zn, and up to 17% too large at three O. With semicore potentials, which we tried afterwards, its median miss was 18%. We found none at In or H, or in a film.", "series": "Quadrupole couplings: added H atoms in amorphous In–Ga oxide (In:Ga = 3:1)", "cell": {"name": "cell 8, site 112", "atoms_with_no_defect": "In54 Ga18 O108", "side_Å": 13.25, "film's_density_g/cm³": 6.51}, "charge": "−1", "hydrogen_is": "a hydroxyl", "atoms_within_4_Å_of_the_defect_or_described_below,_by_their_numbers_in_this_cell,_xyz_in_Å": "H 180: 0.00 0.00 0.00; O 149: 0.50 -0.72 0.48; O 117: -0.36 1.38 -0.58; Ga 68: 2.07 0.25 0.99; In 7: -0.06 0.89 -2.57; In 41: 1.65 -2.08 -0.87; O 169: -2.47 -1.33 0.35; O 93: 1.85 -0.29 -2.12; In 4: -1.64 2.23 0.92; In 48: -1.72 -1.23 2.24; O 128: 2.61 1.66 -0.15; In 52: -2.98 -0.08 -1.32; O 95: 1.69 0.97 2.62; In 53: 0.97 3.12 -0.49; O 103: 3.06 -1.23 0.57; O 112: -2.18 0.91 2.48; O 96: 0.01 -1.48 3.29; O 118: 0.47 -3.63 -0.12; O 155: -3.28 1.71 -0.27; O 158: 0.18 3.41 1.49; O 88: 1.41 2.52 -2.62; O 161: 0.81 -2.64 -2.76; In 38: -2.00 -1.55 -3.70", "about_this_form": ["Its H is bonded as at charge +1, and metals nearby trap the two further electrons. Except in Ga-rich films with no In, such forms nearly always lie over their site's form at +1 in HSE06, even with the Fermi level at the conduction edge.", "The film doesn't go back once this defect is undone, so its changes include a lasting rearrangement."], "nuclei": [{"nucleus": "²H of atom 180", "is": "a hydroxyl's H", "neighbours_(and_how_many_O_each_metal_has)": "nearest O at 0.995 and 1.54 Å; its O has Ga at 1.91 Å (4 O), In at 2.23 Å (6 O)", "C_Q_MHz": {"r²SCAN": 0.199, "LAK": 0.196, "HSE06": 0.2}, "η": {"r²SCAN": 0.03, "LAK": 0.03, "HSE06": 0.03}}, {"nucleus": "¹⁷O of atom 149", "is": "a hydroxyl's O", "neighbours_(and_how_many_O_each_metal_has)": "Ga at 1.91 Å (4 O), In at 2.23 Å (6 O); H at 0.995 Å", "from_the_defect_Å": 1.0, "in_the_perfect_film": "Ga at 1.94 Å (4 O), In at 2.20 Å (6 O), In at 2.33 Å (6 O), In at 2.34 Å (6 O)", "moved_from_there_Å": 1.95, "in_the_perfect_film_in_r²SCAN": {"C_Q_MHz": 2.83, "η": 0.54}, "C_Q_MHz": {"r²SCAN": -3.32, "LAK": -3.56, "HSE06": -3.39}, "η": {"r²SCAN": 0.93, "LAK": 0.83, "HSE06": 0.93}}, {"nucleus": "¹¹⁵In of atom 52", "is": "a metal with a share of the trapped electrons", "neighbours": "O at 2.10, 2.15 and 2.24 Å; nearest metal In at 2.95 Å", "from_the_defect_Å": 3.26, "in_the_perfect_film": "O at 2.03, 2.03, 2.09 and 2.09 Å; nearest metal In at 3.09 Å", "moved_from_there_Å": 0.55, "s_electrons_gained_in_r²SCAN": 0.14, "in_the_perfect_film_in_r²SCAN": {"C_Q_MHz": 222, "η": 0.6}, "C_Q_MHz": {"r²SCAN": -273, "LAK": -290, "HSE06": -290}, "η": {"r²SCAN": 0.86, "LAK": 0.8, "HSE06": 0.85}}, {"nucleus": "¹¹⁵In of atom 38", "is": "a metal with a share of the trapped electrons", "neighbours": "O at 2.05, 2.22, 2.23, 2.39 and 2.42 Å; nearest metal In at 2.95 Å", "from_the_defect_Å": 4.48, "in_the_perfect_film": "O at 2.03, 2.05, 2.23, 2.28, 2.35 and 2.52 Å; nearest metal In at 3.36 Å", "moved_from_there_Å": 0.13, "s_electrons_gained_in_r²SCAN": 0.06, "in_the_perfect_film_in_r²SCAN": {"C_Q_MHz": -372, "η": 0.53}, "C_Q_MHz": {"r²SCAN": 290, "LAK": 294, "HSE06": 306}, "η": {"r²SCAN": 0.92, "LAK": 0.97, "HSE06": 0.92}}], "other_atoms_within_4_Å": {"columns": "the atom (and its neighbours), its distance from the defect in Å, C_Q in MHz in the perfect film in r²SCAN, the same here in r²SCAN, LAK and HSE06, and η here in r²SCAN", "rows": ["O 117 (In3) 1.54 6.38 4.73 4.47 4.90 0.82", "Ga 68 (4 O) 2.31 17.5 -20.8 -20.9 -21.7 0.66", "In 7 (5 O, was 6 O) 2.72 161 226 222 240 0.66", "In 41 (6 O, was 5 O) 2.80 262 149 148 156 0.74", "O 169 (In3) 2.83 5.19 5.58 5.11 5.89 0.44", "O 93 (In4) 2.83 2.76 2.47 2.40 2.48 0.66", "In 4 (6 O) 2.91 -139 176 173 185 0.18", "In 48 (5 O) 3.08 -188 -314 -312 -332 0.73", "O 128 (In3Ga) 3.10 -2.37 2.66 2.56 2.73 0.94", "O 95 (In2Ga) 3.27 5.69 6.08 5.61 6.35 0.40", "In 53 (6 O) 3.30 184 233 232 245 0.83", "O 103 (In2Ga) 3.35 5.96 4.48 4.08 4.77 0.13", "O 112 (In3Ga) 3.43 2.70 2.43 2.25 2.60 0.82", "O 96 (In2Ga) 3.61 4.35 4.84 4.39 5.14 0.30", "O 118 (In2Ga) 3.66 5.07 5.39 4.99 5.67 0.86", "O 155 (In2Ga) 3.70 5.75 5.54 5.15 5.78 0.36", "O 158 (In4) 3.73 1.22 1.43 1.35 1.52 0.38", "O 88 (In4) 3.89 2.26 1.75 1.63 1.86 0.80", "O 161 (In3) 3.90 -3.27 -3.34 -3.14 -3.51 0.86"]}, "run_times": ["r²SCAN ground state, with core levels and field gradients, in VASP, 2 runs (180 to 181 atoms): 496 to 685 s each on 16 vCPUs (AMD EPYC, Intel Xeon).", "LAK ground state, with core levels and field gradients, in VASP (181 atoms): 788 s on 16 vCPUs (AMD EPYC).", "HSE06 ground state, with core levels and field gradients, in VASP (181 atoms): 2,758 s on 16 vCPUs (Intel Xeon)."]}